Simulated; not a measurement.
{"formula": "BeCdSn2P4", "space_group": "I-4", "property": "vacancy", "of": {"defect": "Sn vacancy", "site": ["Sn", "2d", 0, 0.5, 0.75], "ends_as": "P on Sn's site beside a vacancy of P", "charge": 0}, "method": {"name": "r²SCAN supercell, relaxed in a fixed cell", "program": "dft", "known_error": "In 25 pure metals the vacancy's energy was 0.3 eV from the measured one on average and up to 1.1 eV off, and five vacancies other than O's in compounds with a gap were 0.2 to 1.1 eV too low; no alloy or metallic compound was checked, and of magnetic compounds only two oxides, whose O vacancies were 0.3 and 0.9 eV too high."}, "notes": ["It is in a supercell of 64 atoms that repeats every 11.3 Å.", "Only the neutral defect was calculated, though in a crystal with a gap a charged one may cost less.", "An element's sites are numbered in the order in which the structure lists them.", "The values leave out spin–orbit coupling.", "The remaining notes are on the crystal's structure and ground state.", "The gap in r²SCAN is typically 20 to 30% too narrow, by our tests."], "caution": "Some of these results are doubtful; see the notes after them.", "structure": {"cell": {"a": 5.638, "c": 11.347}, "sites": [["Be", "2a", 0, 0, 0], ["Cd", "2c", 0, 0.5, 0.25], ["Sn", "2b", 0, 0, 0.5], ["Sn", "2d", 0, 0.5, 0.75], ["P", "8g", 0.2232, 0.2279, 0.8858]], "relaxed_in": "r²SCAN", "starting_structure": "a calculated one from the Open Quantum Materials Database"}, "values": {"formation_energy_with_its_atom_put_in_its_element_eV": 1.74, "element_as": "grey Sn (space group Fd-3m)", "change_of_net_moment_muB": 0.0}, "ground_state": {"method": "r²SCAN", "program": "dft", "energy_above_hull_meV_per_atom": 28, "magnetic_order": "none"}, "notes_on_the_results": {"notes": ["Of the sites that DFT relaxed, the cheapest is Sn2. With no atom moved, it would take 5.02 eV in a run without spin, and perhaps far less with spin.", "Relaxing moves the nearest atoms: 4 P by 0.15 to 2.32 Å inwards. One P atom moves into the empty site and leaves its own, so the defect is an antisite beside a vacancy of P. The distances that shorten by 0.4 Å or more, to under 3.6 Å, are 2 P–P from 4.17 to 2.23 Å, 1 P–P from 3.97 to 2.30 Å, 1 Cd–Sn from 4.00 to 3.22 Å, 1 Be–Cd from 4.00 to 3.59 Å and 1 Be–Sn from 3.99 to 3.59 Å.", "The crystal's gap in r²SCAN is 1.17 eV, and the vacancy leaves no level deep in it, and no free electrons or holes.", "A learned potential (PET-OMat) gave DFT its first guess. It also pushed the atoms around this vacancy to look for other minima, and the lowest that it reached in that way led DFT to the form that counts. Such a search can miss a still lower one. Five further starting structures for DFT, on one of the sites, had a new bond or two between the vacancy's anions, or one anion moved into the empty site. Those gave no clearly lower form. Also relaxed: Sn2 from the undistorted crystal, 1.85 eV higher (its largest move is P's 0.79 Å and its shortest new contact is P–P at 2.39 Å); Sn2 from a starting structure with bonded anions, 2.70 eV higher (its largest move is P's 1.42 Å, its shortest new contact is P–P at 2.20 Å and its highest filled level lies about 0.3 eV above the valence band). A further site was relaxed only with that potential, which can't rule out Sn1.", "The crystal lies above a mixture that has elemental Sn, so Sn's chemical potential in it may be above the element's, which would raise the energy by as much."]}, "run_times": {"this_property": ["The learned potential PET-OMat, relaxations of a supercell with a vacancy (63 atoms, 2 defect positions): 61 s on 16 vCPUs (AMD EPYC).", "r²SCAN relaxation in a fixed cell, 8 runs (9 k-points): from 28 s (63 atoms, 8 steps) to 1.8 min (63 atoms, 19 steps) on 16 vCPUs (AMD EPYC), summing to 7.2 min.", "r²SCAN single point, 16 runs (63 atoms): from 16 s (9 k-points) to 48 s (9 k-points, spin-polarised) on 16 vCPUs (AMD EPYC), summing to 10 min.", "r²SCAN single point, 2 runs (8 atoms): 7 s (72 k-points) and 10 s (128 k-points) on 4 vCPUs (AMD EPYC).", "Together these used 5.0 vCPU-hours.", "Its runs, timed or not, include those on the perfect crystal, but not any shared ones behind its element's energy."]}}